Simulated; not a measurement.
{"material": "amorphous SiO₂/largely crystalline HfO₂ with an oxide layer of 50% Sr and 50% Ti", "family": "dipole layers between amorphous silica and largely crystalline hafnia", "design": {"dopant": "Sr", "codopant": "Ti", "share": 50}, "added_cations_1e14_per_cm2": {"Sr": 3.63, "Ti": 3.63}, "method": "Learned potentials made this structure. NEP89 quenched the two films, and PET-MAD relaxed them, and then, with every mass set to 25 u, melted the middle of the stack at 5000 K, held it at 3200 K for 4.5 ps, cooled it to 1400 K in 9 ps and then to 100 K, and relaxed it. r²SCAN at 500 eV (PAW, Γ point, dipole correction) then relaxed it for up to 12 steps, towards 0.12 eV/Å. Atoms tagged 0 stayed where the potentials put them, and those tagged 2 moved as one body. The undoped stacks' and crystalline oxides' values were calculated beforehand in the DFT code, with the same PAW files. A threshold shift is the vacuum step of a blank, which is the same stack with a layer of HfO₂, less this stack's.", "check_against_measurements": "This method missed its check: for six elements, differences between mean shifts were 0.32 V off, where 0.25 was allowed and predicting no change gives 0.44. That supports a large change's direction, and not its size. The other quantities are unchecked. Measured with Sr alone, in other stacks: the most negative of five caps of unknown dose (Kirsch et al., Applied Physics Letters, 2008), whose shifts were 0.25 to 0.6 V in size (Sivasubramani et al., VLSI Symposium 2007). Measured with Ti alone, in other stacks: about +0.25 V for 1 nm of its oxide (Maeng et al., Applied Physics Letters 96, 082905, 2010).", "limits": "There is no silicon channel, gate metal or fixed charge, and the layer was put at the interface by hand. The potentials have no explicit long-range electrostatics. PET-MAD's energies favour large dipoles more than r²SCAN's do, so it probably exaggerates differences between layers. The slab's free faces can set its gap. The melt's height is fixed by an assumed volume for each oxide, which the added thickness mostly repeats.", "note": "This is one small glass. Its step scatters from glass to glass by 0.6 to 1.2 V, depending on the layer, so only the mean of many is a prediction. A state's shares are as the DFT code divides it among the atoms, and another division would give other shares.", "zero_of_the_shifts": "The blank only adds HfO₂ to HfO₂, which should shift nothing, yet its vacuum step lies 0.26 ± 0.05 V from that of the stack with no layer, for an unknown cause. So the zero of these shifts is unsure by about that much, and those from the blank were mostly more negative than the measured ones.", "threshold_shift_of_all_cells_V": {"mean": -0.597, "standard_error": 0.075, "cells": 128, "mean_from_the_stack_with_no_layer": -0.332}, "r2SCAN": {"vacuum_step_hafnia_less_silica_eV": -1.43, "slab_gap_eV": 3.028, "highest_filled_state_shares": {"O": 0.94, "Si": 0.04, "Hf": 0.0, "Sr": 0.01, "Ti": 0.0}, "lowest_empty_state_shares": {"O": 0.18, "Si": 0.0, "Hf": 0.03, "Sr": 0.0, "Ti": 0.79}, "threshold_shift_V": 0.479, "largest_force_left_eV_per_angstrom": 0.402, "dopants": {"Sr": {"effective_coordination_number": 6.11, "oxygen_bond_angstrom": 2.579, "share_of_its_oxygens_on_Si": 0.56, "share_of_its_oxygens_on_Hf": 0.44}, "Ti": {"effective_coordination_number": 4.46, "oxygen_bond_angstrom": 1.879, "share_of_its_oxygens_on_Si": 0.28, "share_of_its_oxygens_on_Hf": 0.61}}, "Si_O_Si_bridges": 43, "oxygens_on_one_Si": 10, "O_O_bonds": 0}, "structure_from_the_learned_potentials": {"cell_angstrom": [10.5, 10.5, 29.0], "elements": "O O O O Si O O Si O O O Si O O Si O O Si O O O O O O O O O O Si O Si O Si O O Si O Si O O O O Si O Si O O Si O O Si Si Si O O Si O O O O O Si Si O Si Si O Si Si Si O O O O O O O O O O Hf Hf Hf Hf Hf O Hf O O Hf Hf O O O O O O O O Hf O O O Hf Hf O Hf O O Hf Hf O Hf O O Hf O O O O O O Hf O O Hf Hf Hf O O Hf Hf Hf O Hf O O O O O O O O O O Sr Sr O O O O O Ti Ti O Sr O O O Ti Sr O Ti O", "tags": "01000010101100001000110010110110011101110110101010101000111111100011011021212121222121112212122222112212122111122221211112211211211122221111122111111111111111111111", "positions_angstrom": [[1.927, 1.31, 7.693], [8.097, 9.225, 12.676], [3.949, 4.829, 5.921], [0.362, 1.265, 5.572], [1.901, 1.433, 6.06], [4.692, 8.739, 5.437], [7.372, 6.729, 12.188], [2.369, 4.428, 6.051], [2.363, 3.01, 16.347], [0.579, 6.617, 7.495], [0.75, 8.699, 11.816], [6.342, 5.478, 11.775], [9.398, 4.539, 7.272], [5.057, 4.369, 8.122], [8.849, 8.543, 6.117], [2.846, 0.21, 5.545], [0.624, 1.82, 14.898], [0.757, 1.27, 8.809], [10.086, 7.746, 5.396], [2.122, 8.178, 5.916], [8.512, 1.162, 13.803], [2.058, 6.324, 12.747], [7.41, 8.107, 5.484], [7.438, 3.297, 8.498], [5.553, 2.566, 10.053], [5.612, 6.641, 6.731], [4.63, 7.968, 9.627], [3.27, 8.451, 11.963], [5.364, 5.053, 6.691], [0.724, 4.874, 9.667], [3.533, 2.587, 12.508], [6.166, 9.104, 7.555], [8.04, 3.655, 7.021], [2.611, 3.035, 11.212], [9.072, 6.122, 9.359], [8.87, 7.677, 9.21], [9.86, 1.13, 8.004], [2.192, 1.694, 15.376], [4.518, 1.348, 12.002], [0.465, 2.489, 9.81], [2.357, 2.89, 5.498], [9.669, 0.33, 11.475], [7.274, 8.266, 11.669], [6.804, 4.389, 6.21], [1.157, 3.656, 10.736], [1.598, 4.3, 7.507], [5.732, 8.755, 11.891], [5.981, 8.136, 6.248], [7.078, 0.872, 11.49], [1.528, 5.65, 5.297], [5.62, 1.128, 10.797], [9.491, 1.085, 6.417], [6.07, 3.825, 9.23], [8.904, 10.156, 5.966], [3.611, 9.394, 7.743], [0.962, 7.053, 5.978], [2.889, 1.888, 13.857], [9.972, 8.689, 9.769], [7.554, 8.241, 10.084], [1.166, 0.058, 9.824], [6.479, 5.079, 10.167], [8.343, 0.348, 12.43], [4.566, 7.836, 11.231], [8.875, 8.168, 7.691], [4.966, 9.235, 8.634], [0.256, 5.11, 8.01], [4.832, 6.259, 11.688], [1.858, 7.942, 12.661], [3.306, 9.262, 6.144], [0.134, 9.722, 10.749], [5.248, 0.003, 9.666], [8.444, 2.309, 6.197], [2.579, 6.604, 23.641], [2.614, 0.179, 20.072], [2.575, 1.355, 23.644], [4.74, 7.043, 14.173], [6.077, 9.044, 23.7], [3.058, 5.494, 15.238], [4.324, 1.394, 21.69], [5.796, 8.555, 16.063], [9.577, 5.233, 22.17], [4.327, 2.647, 23.274], [0.828, 7.896, 23.272], [2.627, 4.046, 18.066], [7.826, 7.897, 23.271], [0.914, 10.354, 18.15], [0.765, 6.668, 19.456], [9.564, 0.222, 20.052], [7.826, 1.397, 21.689], [0.827, 2.646, 23.272], [0.822, 1.237, 19.602], [2.578, 9.044, 23.703], [6.061, 5.564, 16.388], [0.828, 4.118, 21.884], [0.823, 1.395, 21.688], [2.577, 3.796, 23.701], [9.576, 6.601, 23.642], [7.824, 6.646, 21.687], [1.717, 8.563, 14.119], [2.646, 9.251, 17.943], [6.075, 6.603, 23.642], [9.577, 3.792, 23.695], [4.12, 3.989, 13.051], [2.579, 10.483, 22.175], [9.546, 9.352, 17.848], [6.077, 1.354, 23.644], [6.077, 5.233, 22.171], [4.635, 3.036, 18.392], [9.593, 5.462, 20.05], [7.977, 6.87, 19.529], [4.223, 1.386, 19.521], [7.826, 9.37, 21.884], [6.077, 10.483, 22.174], [9.578, 9.041, 23.695], [6.078, 3.795, 23.698], [7.937, 1.41, 19.526], [4.325, 6.644, 21.685], [9.768, 8.89, 15.88], [6.188, 7.97, 19.707], [9.399, 3.5, 16.298], [6.005, 5.397, 19.874], [4.327, 4.117, 21.884], [4.326, 7.895, 23.272], [7.905, 7.983, 17.732], [6.065, 0.718, 20.078], [7.827, 2.647, 23.272], [6.128, 9.122, 17.992], [6.11, 4.454, 18.07], [4.327, 9.368, 21.885], [2.571, 5.405, 19.994], [4.457, 6.829, 16.219], [4.222, 6.761, 19.621], [9.578, 10.482, 22.172], [0.831, 9.369, 21.885], [2.577, 5.232, 22.172], [7.826, 4.119, 21.883], [7.68, 10.408, 18.261], [8.097, 5.407, 18.034], [7.448, 2.981, 18.391], [9.638, 8.013, 19.622], [2.749, 8.123, 16.275], [9.577, 1.35, 23.644], [0.826, 6.644, 21.687], [2.479, 7.941, 19.566], [2.715, 0.336, 16.005], [7.915, 7.027, 15.457], [0.813, 4.409, 14.44], [4.417, 7.935, 18.018], [0.318, 3.918, 12.074], [4.051, 5.503, 17.919], [0.694, 7.804, 17.676], [9.855, 2.634, 19.158], [9.39, 1.77, 15.436], [3.662, 5.717, 13.572], [2.327, 2.579, 19.339], [4.058, 9.606, 14.378], [10.413, 6.438, 15.164], [4.397, 10.439, 18.134], [9.364, 0.762, 16.78], [9.443, 4.1, 18.068], [8.816, 4.181, 10.788], [6.923, 4.259, 12.549], [0.762, 7.866, 15.689], [0.729, 4.94, 18.056]]}, "structure_after_r2SCAN": {"cell_angstrom": [10.5, 10.5, 29.0], "elements": "O O O O Si O O Si O O O Si O O Si O O Si O O O O O O O O O O Si O Si O Si O O Si O Si O O O O Si O Si O O Si O O Si Si Si O O Si O O O O O Si Si O Si Si O Si Si Si O O O O O O O O O O Hf Hf Hf Hf Hf O Hf O O Hf Hf O O O O O O O O Hf O O O Hf Hf O Hf O O Hf Hf O Hf O O Hf O O O O O O Hf O O Hf Hf Hf O O Hf Hf Hf O Hf O O O O O O O O O O Sr Sr O O O O O Ti Ti O Sr O O O Ti Sr O Ti O", "tags": "01000010101100001000110010110110011101110110101010101000111111100011011021212121222121112212122222112212122111122221211112211211211122221111122111111111111111111111", "positions_angstrom": [[1.927, 1.31, 7.693], [7.837, 9.224, 12.582], [3.949, 4.829, 5.921], [0.362, 1.265, 5.572], [1.901, 1.433, 6.06], [4.692, 8.739, 5.437], [7.082, 6.807, 12.086], [2.369, 4.428, 6.051], [2.065, 2.866, 15.907], [0.579, 6.617, 7.495], [0.337, 8.481, 11.376], [6.066, 5.493, 11.778], [9.398, 4.539, 7.272], [5.057, 4.369, 8.122], [8.849, 8.543, 6.117], [2.846, 0.21, 5.545], [0.267, 1.598, 14.616], [0.757, 1.27, 8.809], [10.086, 7.746, 5.396], [2.122, 8.178, 5.916], [8.102, 1.03, 13.949], [1.704, 6.278, 12.349], [7.41, 8.107, 5.484], [7.438, 3.297, 8.498], [5.473, 2.558, 10.008], [5.612, 6.641, 6.731], [4.565, 7.905, 9.499], [2.92, 8.406, 11.574], [5.364, 5.053, 6.691], [0.561, 4.899, 9.661], [3.322, 2.462, 12.315], [6.166, 9.104, 7.555], [8.04, 3.655, 7.021], [2.495, 2.947, 10.983], [9.092, 6.645, 9.725], [8.638, 8.068, 9.262], [9.86, 1.13, 8.004], [1.847, 1.524, 15.023], [4.395, 1.272, 11.894], [0.341, 2.507, 9.722], [2.357, 2.89, 5.498], [9.656, 0.426, 11.829], [6.949, 8.345, 11.574], [6.804, 4.389, 6.21], [1.015, 3.61, 10.672], [1.598, 4.3, 7.507], [5.381, 8.719, 11.857], [5.981, 8.136, 6.248], [6.995, 0.902, 11.471], [1.528, 5.65, 5.297], [5.559, 1.131, 10.744], [9.491, 1.085, 6.417], [6.085, 3.8, 9.224], [8.904, 10.156, 5.966], [3.611, 9.394, 7.743], [0.962, 7.053, 5.978], [2.59, 1.63, 13.539], [9.29, 9.474, 9.707], [7.155, 8.375, 9.987], [1.078, 0.107, 9.913], [6.481, 4.984, 10.254], [8.165, 0.347, 12.499], [4.299, 7.765, 11.067], [8.875, 8.168, 7.691], [4.966, 9.235, 8.634], [0.256, 5.11, 8.01], [4.556, 6.171, 11.458], [1.514, 7.89, 12.278], [3.306, 9.262, 6.144], [-0.122, 9.911, 10.761], [5.21, -0.009, 9.643], [8.444, 2.309, 6.197], [2.238, 6.364, 23.063], [2.344, -0.032, 19.462], [2.234, 1.114, 23.066], [4.193, 6.982, 13.773], [5.736, 8.804, 23.121], [2.595, 5.373, 14.894], [3.983, 1.154, 21.111], [5.406, 8.455, 15.559], [9.236, 4.993, 21.591], [3.986, 2.407, 22.695], [0.487, 7.656, 22.693], [2.311, 3.89, 17.65], [7.485, 7.657, 22.693], [0.619, 9.797, 17.859], [0.392, 6.495, 18.844], [9.163, -0.074, 19.479], [7.485, 1.157, 21.11], [0.486, 2.406, 22.694], [0.402, 1.0, 18.96], [2.236, 8.804, 23.125], [5.646, 5.488, 15.873], [0.487, 3.878, 21.305], [0.482, 1.155, 21.109], [2.236, 3.555, 23.123], [9.234, 6.361, 23.063], [7.483, 6.406, 21.108], [1.401, 8.608, 13.694], [2.456, 9.23, 17.424], [5.734, 6.363, 23.063], [9.236, 3.552, 23.116], [3.865, 3.847, 12.912], [2.238, 10.243, 21.596], [9.196, 9.158, 17.5], [5.736, 1.114, 23.066], [5.736, 4.993, 21.592], [4.291, 2.926, 17.939], [9.212, 5.209, 19.45], [7.563, 6.694, 18.988], [3.916, 1.228, 18.988], [7.485, 9.129, 21.305], [5.736, 10.243, 21.596], [9.236, 8.801, 23.116], [5.736, 3.555, 23.12], [7.624, 1.217, 18.92], [3.984, 6.404, 21.106], [9.492, 9.157, 15.465], [5.837, 7.829, 19.188], [9.077, 3.262, 15.967], [5.684, 5.234, 19.323], [3.986, 3.877, 21.306], [3.985, 7.655, 22.693], [7.545, 7.842, 17.238], [5.771, 0.438, 19.476], [7.486, 2.407, 22.694], [5.83, 9.026, 17.464], [5.767, 4.325, 17.507], [3.986, 9.127, 21.306], [2.235, 5.164, 19.45], [4.012, 6.741, 15.781], [3.858, 6.622, 19.083], [9.237, 10.242, 21.594], [0.49, 9.129, 21.307], [2.236, 4.992, 21.593], [7.485, 3.879, 21.304], [7.358, 10.366, 17.435], [7.71, 5.247, 17.499], [7.134, 2.852, 17.893], [9.267, 7.776, 19.195], [2.24, 7.93, 15.914], [9.236, 1.11, 23.066], [0.485, 6.404, 21.109], [2.078, 7.678, 18.927], [2.311, 0.164, 15.712], [7.451, 6.874, 14.921], [0.342, 4.332, 14.518], [4.087, 7.875, 17.54], [0.312, 3.856, 12.084], [3.719, 5.384, 17.433], [-0.045, 7.365, 17.042], [9.411, 2.539, 19.037], [9.176, 1.519, 15.463], [3.198, 5.571, 13.228], [1.939, 2.313, 18.752], [3.769, 9.602, 13.912], [9.914, 6.575, 14.409], [4.179, 10.407, 17.52], [9.546, 0.91, 17.128], [9.048, 3.943, 17.87], [8.879, 5.022, 11.265], [6.634, 4.494, 12.835], [0.29, 7.898, 15.198], [0.376, 4.682, 17.539]]}, "run_times": ["melt and quench of 2 cells with the learned potential PET-MAD, 64 runs (164 atoms): 2,207 to 5,026 s each on 4 vCPUs (AMD EPYC, Intel Xeon).", "r²SCAN relaxation, 128 runs (164 atoms): 118 to 1,129 s each on 16 vCPUs (AMD EPYC, Intel Xeon).", "HSE06 single point, 4 runs (164 atoms): 443 to 894 s each on 16 vCPUs (AMD EPYC, Intel Xeon)."]}